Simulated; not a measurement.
{"formula": "YNiBC", "space_group": "P4/nmm", "property": "Seebeck coefficient against doping and temperature", "of": {"carriers": "electrons"}, "method": {"name": "Boltzmann equation at a constant relaxation time, on HSE06's bands with spin–orbit coupling, as our own script fitted them to its levels and r²SCAN's", "program": "The DFT code and BoltzTraP2 26.3.1", "known_error": "In our tests on five undoped semimetals at 300 K, it had the wrong sign in two, and missed the measured coefficients by 8 to 79 μV/K, while it gave another, Fe₂VAl, a false gap of about 1 eV. In later tests with the DFT code on ScAs and WSi₂, whose bands overlap by over 1 eV, it had the right signs, and missed their small coefficients by up to 7 μV/K. Our only test on a doped crystal whose bands overlap by over 0.1 eV in r²SCAN was Cu₃SbSe₄, which is really a semiconductor, and there it missed measured coefficients by up to 370 μV/K."}, "notes": ["Each mass is that of one parabolic band with as many electrons and the same conductivity or Seebeck coefficient. Those are of the electrons alone, and count the undoped crystal's own among them.", "The values without an axis are for grains of all orientations side by side.", "While one sign of carrier conducts, the coefficient depends on how the relaxation time changes with energy, and not on its length. The second set of values has scattering in proportion to the density of states, which in doped crystals missed measurements by more, nearly always falling short, and sometimes had the wrong sign. Among undoped semimetals it had the measured sign in CoSi, NbP, NbAs, TaAs and ScAs, but on r²SCAN's bands not in Fe₂VAl.", "Doping only moves the Fermi level in the static crystal's bands, which is crude at 10²¹ per cm³. Phonon drag and polarons are left out, and whether the crystal can be so doped or so heated isn't calculated."], "caution": "Some of these results are doubtful; see the notes after them.", "structure": {"origin_choice": 2, "cell": {"a": 3.574, "c": 7.541}, "sites": [["Y", "2c", 0.25, 0.25, 0.3343], ["Ni", "2a", 0.75, 0.25, 0], ["B", "2c", 0.25, 0.25, 0.8562], ["C", "2c", 0.25, 0.25, 0.6582]], "relaxed_in": "r²SCAN", "starting_structure": "a calculated one from the Materials Project"}, "values": {"net_doping_per_cm3": [1e+18, 1e+19, 1e+20, 1e+21], "seebeck_coefficient_microvolt_per_K": {"300 K": [-3, -3, -3, -3], "600 K": [-7, -7, -7, -6], "900 K": [-9, -9, -9, -8]}, "seebeck_coefficient_with_scattering_by_density_of_states_microvolt_per_K": {"300 K": [9, 9, 10, 16], "600 K": [18, 18, 19, 23], "900 K": [23, 23, 24, 28]}, "seebeck_coefficient_by_axis_microvolt_per_K": {"a": {"300 K": [-2, -2, -3, -3], "600 K": [-5, -5, -5, -5], "900 K": [-8, -8, -8, -8]}, "c": {"300 K": [-6, -6, -6, -2], "600 K": [-10, -10, -10, -6], "900 K": [-14, -14, -14, -9]}}, "conductivity_over_relaxation_time_1e18_per_ohm_m_s": {"300 K": [290, 290, 290, 300], "600 K": [290, 290, 290, 300], "900 K": [290, 290, 290, 300]}, "conductivity_over_relaxation_time_by_axis_1e18_per_ohm_m_s": {"a": {"300 K": [320, 320, 320, 330], "600 K": [320, 320, 320, 330], "900 K": [320, 320, 320, 330]}, "c": {"300 K": [230, 230, 230, 240], "600 K": [230, 230, 230, 240], "900 K": [220, 220, 230, 240]}}, "undoped_seebeck_coefficient_microvolt_per_K": {"300 K": -3, "600 K": -7, "900 K": -9}, "undoped_seebeck_coefficient_with_scattering_by_density_of_states_microvolt_per_K": {"300 K": 9, "600 K": 18, "900 K": 23}, "undoped_seebeck_coefficient_by_axis_microvolt_per_K": {"a": {"300 K": -2, "600 K": -5, "900 K": -8}, "c": {"300 K": -6, "600 K": -10, "900 K": -14}}, "undoped_conductivity_over_relaxation_time_1e18_per_ohm_m_s": {"300 K": 290, "600 K": 290, "900 K": 290}, "undoped_conductivity_over_relaxation_time_by_axis_1e18_per_ohm_m_s": {"a": {"300 K": 320, "600 K": 320, "900 K": 320}, "c": {"300 K": 230, "600 K": 230, "900 K": 220}}, "undoped_carriers_of_each_sign_per_cm3": {"300 K": 2.4e+21, "600 K": 2.4e+21, "900 K": 2.4e+21}, "fermi_level_above_the_conduction_band_bottom_eV": {"300 K": [0.98, 0.98, 0.99, 1.06], "600 K": [0.97, 0.97, 0.98, 1.06], "900 K": [0.96, 0.96, 0.97, 1.05]}, "conductivity_mass_in_electron_masses": {"300 K": [0.63, 0.63, 0.64, 0.7], "600 K": [0.64, 0.64, 0.65, 0.7], "900 K": [0.64, 0.64, 0.65, 0.7]}, "seebeck_mass_in_electron_masses": {"300 K": [0.65, 0.65, 0.66, 0.84], "600 K": [0.7, 0.7, 0.71, 0.9], "900 K": [0.77, 0.77, 0.79, 0.98]}, "highest_power_factor_over_relaxation_time_1e10_W_per_m_K2_s": {"300 K": 0.36, "600 K": 1.3, "900 K": 2.6}, "doping_at_that_power_factor_per_cm3": {"300 K": 4e+20, "600 K": 1e+17, "900 K": 1e+17}, "seebeck_coefficient_at_that_power_factor_microvolt_per_K": {"300 K": -3, "600 K": -7, "900 K": -9}, "overlap_of_these_bands_eV": 1.66}, "ground_state": {"method": "r²SCAN", "program": "dft", "energy_above_hull_meV_per_atom": 0, "magnetic_order": "none"}, "notes_on_the_results": {"notes": ["The bands are r²SCAN's, corrected by a fit to HSE06's own levels at 87 k-points. Near the edges the fit misses a point that is left out of it by about 26 meV, on average.", "The bands have an overlap of 1.66 eV, against an overlap of 1.28 eV in r²SCAN with spin–orbit coupling. A narrow gap or an overlap can change much with the method, and these results with it.", "Within 0.3 eV of their bottom, the conduction bands have minima at A (one valley, shared by 2 bands). Near the conduction band's bottom the fit misses one of HSE06's own levels by 32 meV, so a valley there may be only the fit's, and the electrons' masses and coefficients may be well off. Valleys with a barrier of under 15 meV between them count as one.", "BoltzTraP2 interpolated the bands from 749 k-points that symmetry leaves distinct, and misses further points in and around the overlap by about 6 meV.", "If the real crystal has a gap, even HSE06 may leave it too narrow or closed, since the structure was relaxed without one, which can move the bonds that set it.", "The undoped crystal's own electrons and holes change the coefficient by 10 μV/K or more up to 10²¹ per cm³ at 300 K, up to 10²¹ at 600 K and up to 10²¹ at 900 K, and the second set's often at heavier doping and lower temperature too. Those values hang on the overlap, and on giving electrons and holes the same relaxation time.", "The undoped values hang on the overlap, and the coefficient above all on the assumption that electrons and holes have the same relaxation time. At 300, 600 and 900 K the two sets disagree even in its sign, so the bands alone don't settle it.", "The highest power factor is sought among the dopings of 10¹⁷ to 10²¹ per cm³ that give the coefficient the carriers' own sign, and leave the Fermi level within 0.5 eV of the overlap. At 600 and 900 K it is still rising at one of those limits. At 300, 600 and 900 K its coefficient is under 100 μV/K in size, so the carriers' own conduction of heat would leave a poor thermoelectric."]}, "run_times": {"this_property": ["r²SCAN+SOC single point with band energies, 11 runs (8 atoms, 512 k-points): from 9 s (bands at 4 k-points) to 18 s (bands at 126 k-points) on 16 vCPUs (AMD EPYC), summing to 2.5 min.", "Gaussian-process model of a hybrid's correction to the bands, 5 runs: 1 to 2 s each on 4 vCPUs (AMD EPYC), summing to 9 s.", "HSE06+SOC single point with band energies, 4 runs (8 atoms, 64 k-points, light settings): from 4.2 min to 5.7 min (both of those: bands at 17 k-points) on 16 vCPUs (AMD EPYC), summing to 21 min.", "BoltzTraP2, band interpolation and Boltzmann transport (8 atoms, 13 bands, 749 irreducible k-points): 34 s on 4 vCPUs (AMD EPYC).", "BoltzTraP2, band interpolation and search for valleys (8 atoms, 13 bands, 749 irreducible k-points): 27 s on 4 vCPUs (AMD EPYC).", "Together these used 6.3 vCPU-hours."]}}